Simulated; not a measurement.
{"formula": "SrSc2(SeO3)4", "space_group": "P-1", "property": "refractive index and optical absorption", "method": {"name": "r²SCAN by independent particles, moved to HSE06's gap, without excitons, local fields, phonons or spin–orbit coupling", "program": "dft", "known_error": "In our tests on 54 crystals with direct gaps over 1.2 eV, it missed the refractive index measured below the gap by 3% on average, while Abbe numbers were about a quarter too high, and absorption near the edge was often only half the measured."}, "notes": ["Local fields, which are strong in a molecule or a molecular ion, would lower the index most along its bonds, and can halve the birefringence.", "Coordinates of k are in the reciprocal axes of the conventional cell.", "The remaining notes are on the crystal's structure and ground state.", "The gap in r²SCAN is typically 20 to 30% too narrow, by our tests."], "structure": {"cell": {"a": 5.323, "b": 7.026, "c": 7.769, "alpha": 85.86, "beta": 89.14, "gamma": 84.6}, "sites": [["Sr", "1a", 0, 0, 0], ["Sc", "1b", 0, 0, 0.5], ["Sc", "1e", 0.5, 0.5, 0], ["Se", "2i", 0.0111, 0.5472, 0.7337], ["Se", "2i", 0.478, 0.1924, 0.6921], ["O", "2i", 0.023, 0.7098, 0.5642], ["O", "2i", 0.1489, 0.6528, 0.8983], ["O", "2i", 0.2365, 0.9385, 0.2835], ["O", "2i", 0.2837, 0.0168, 0.6795], ["O", "2i", 0.3016, 0.4285, 0.2198], ["O", "2i", 0.4161, 0.2388, 0.9029]], "relaxed_in": "r²SCAN", "starting_structure": "a guess, made by putting other elements into another crystal's structure, and relaxing or resizing it with learned potentials"}, "values": {"refractive_index_at_long_wavelengths": 1.83, "electronic_permittivity": 3.36, "refractive_index_at_589_nm": 1.86, "refractive_index_at_589_nm_by_polarisation": {"at 25° from b": 1.79, "at 22° from c": 1.88, "at 18° from a": 1.92}, "birefringence_at_long_wavelengths": 0.123, "birefringence_at_589_nm": 0.132, "abbe_number": 38, "onset_of_direct_absorption_at_1_per_μm_eV": 5.7, "onset_above_band_gap_eV": 0.07, "onset_of_direct_absorption_at_10_per_μm_eV": 6.07, "direct_absorption_at_589_nm_per_μm": 0, "efficiency_of_an_ideal_solar_cell_0.5_μm_thick_by_direct_absorption_percent": 0.0}, "ground_state": {"method": "r²SCAN", "program": "dft", "energy_above_hull_meV_per_atom": 2, "magnetic_order": "none"}, "notes_on_the_results": {"notes": ["Every transition is moved up by 1.10 eV, which makes the least direct gap 5.63 eV, as in HSE06. That is also its band gap.", "The transition across r²SCAN's least direct gap, at the zone-boundary point k = (0.5, 0.5, 0), is weak: its Kane energy 2|p|²/m is 0.33 eV, as a mean over polarisations. The first transition at that point whose mean Kane energy is 1 eV or more lies 1.46 eV higher.", "Some polarisation reaches 1 per μm at 5.64 eV, and at 5.93 eV all of them do, a spread of 0.29 eV. The first polarisation lies at 35° from a and the last at 38° from b, 88° apart.", "Up to 13 eV, the mean ε₂, smoothed, has peaks of 4.5 at 7.6 eV and 3.2 at 11.7 eV.", "The onsets share the error of HSE06's gap. In our tests on crystals other than halides to which it gave 4 to 6 eV, HSE06 missed 14 measured band gaps by 0.4 eV on average, nearly always too narrow, and 28 edges of absorption by as much, either way."]}, "run_times": {"this_property": ["HSE06 single point with band energies (19 atoms, 24 k-points, bands at 6 k-points): 33 s on 16 vCPUs (AMD EPYC).", "r²SCAN single point with independent-particle optics, 2 runs (19 atoms, 60 k-points): 15 s (1 k-point for the optics, 53 empty bands) and 3.0 min (76 empty bands) on 16 vCPUs (AMD EPYC).", "Together these used 60 vCPU-minutes."]}}